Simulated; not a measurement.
{"fragment": "SiCl2CH3", "formula": "SiCH3Cl2", "face": "NiSi(111)", "about": "Part of a network of reactions for the thermal atomic layer deposition of NiSi on itself. The slab was cut from the crystal at rev-vdW-DF2's lattice (a = 5.156, b = 3.364, c = 5.600 Å), and is 8.2 Å thick, with its lowest 57% of atoms held and Ni and Si outermost. In rev-vdW-DF2 it had the lowest surface energy, by only 1 to 3%, of 39 endings of 9 low-index faces that aren't polar, each in its smallest cell, at chemical potentials midway between those of the film's equilibria with its two neighbouring solids. In rev-vdW-DF2's tests of this slab with Cl, CO and an adatom, a finer k-mesh than the energies' moved an energy of adsorption by up to 0.01 eV (0.8%), a wider cell (where the site was the same) by 0.009 eV (0.7%), and more held layers by 0.03 eV (2.3%), where the percentages are of those energies' mean size.", "method": "Plane-wave PAW DFT. rev-vdW-DF2 made the structures and vibrations, from starts that learned potentials proposed, and r²SCAN+rVV10, optB88-vdW and RPBE are single points on those structures. optB88-vdW is close kin to rev-vdW-DF2, so their agreement shows little, and RPBE has no dispersion, so it binds large fragments too weakly. A star marks what is adsorbed. Each fragment is alone in its cell on a clean face, where a film that grows is crowded and rough. Energies are electronic, with no zero-point energy unless they say so. The slab is Ni42Si48, with its lowest 51 atoms held, in a cell of 1.16 nm² by 25 Å, with a dipole correction. Its k-mesh is 2×2 shifted for structures and 3×3 shifted for energies, which are extrapolated from a Gaussian smearing of 0.2 eV. Each energy had a search for lower electronic states. rev-vdW-DF2's also tested for a magnet, and the other methods have spin only where it found one. Free molecules and solids were relaxed in rev-vdW-DF2 too, in cells and meshes of their own, and each method has one cutoff for them and the slab. Atoms count as bonded within 1.22 times the sum of their covalent radii plus 0.1 Å, and hollows of different stacking aren't told apart. Wavenumbers are with the slab held still, so by the reduced mass the stretch of a bond to one of its atoms is too low, by up to about half where that atom is much the lighter.", "search": "The learned potential PET-MAD relaxed 112 starts, which were made by docking it at random sites. It then tried 64 changes to the lowest. Another learned potential relaxed 144 more starts. DFT relaxed 4 of the proposed structures.", "known_errors": ["Against 9 binding energies of H, O and small molecules on Ru, Rh and Ir, derived from measurements, the mean absolute error was 0.33 eV (29% of the mean size) in rev-vdW-DF2, 0.49 (43%) in r²SCAN+rVV10, 0.33 (29%) in optB88-vdW and 0.29 (25%) in RPBE. In rev-vdW-DF2, all of them were too strong. RPBE's error is mostly that of NH₃ and two alkanes, which it binds too weakly or not at all. In rev-vdW-DF2, 7 differences between them of over 0.2 eV (0.61 on average) were 25% off, and 100% had the right sign. So rev-vdW-DF2 missed our pass mark (0.2 eV and 25%, with differences under 50% off and 85% right in sign). Trends between faces are barely tested. No measured case had a halogen, a precursor or a large ligand, or was on Mo or a compound.", "A random 75 early fragments were searched again, about three times as hard and from another seed. In rev-vdW-DF2 that found a state over 0.1 eV lower (3% of a mean formation energy) in 6 of them, by at most 0.8 eV. The larger ones among them had had about 50 to 65 starts on PET-MAD, where later ones have 112."], "first_starts_that_became_something_else_on_PET-MAD": {"SiClCH3* + Cl*": 11, "SiCH3* + 2 Cl*": 4}, "formation_energy_eV": {"reaction": "CH4(g) + SiH4(g) + 2 HCl(g) → SiCl2CH3* + 3.5 H2(g)", "rev-vdW-DF2": -2.63, "r²SCAN+rVV10": -2.77, "optB88-vdW": -2.75, "RPBE": -1.61, "range": "1.16 eV, 48% of their mean size (0.14 eV without RPBE)", "signs": "agree"}, "in_rev-vdW-DF2": {"bonded": "Si to 1 Si", "bonds_to_the_slab_Å": {"Si5–Si(s)": [2.36]}, "own_bonds_Å": {"C1–H2": 1.1, "C1–H3": 1.1, "C1–H4": 1.1, "C1–Si5": 1.86, "Si5–Cl6": 2.09, "Si5–Cl7": 2.08}, "bader_charge_e": -0.12, "bader_charges_e": {"C1": -0.73, "H2": 0.03, "H3": 0.03, "H4": 0.04, "Si5": 2.0, "Cl6": -0.75, "Cl7": -0.75}, "work_function_eV": {"clean": 4.92, "with_it": 4.89}, "largest_move_of_a_slab_atom_Å": 0.08, "wavenumbers_cm-1": "20 31 40 103 108 142 165 180 189 297 464 501 704 774 777 1232 1395 1396 2942 3023 3032", "poses_and_their_eV_above_it_on_the_structures_mesh": [["Si to 1 Si", 0.0], ["Si to 1 Si", 0.03]], "structure_Å": "C1 0.00 0.00 3.33; H2 0.72 0.78 3.03; H3 0.45 -0.99 3.15; H4 -0.20 0.11 4.41; Si5 -1.57 0.18 2.35; Cl6 -2.41 2.04 2.78; Cl7 -2.94 -1.24 3.04; Si(s) -1.23 0.01 0.03"}, "run_times": ["a search for a fragment's poses with the learned potential PET-MAD (97 atoms): 393 s on 16 vCPUs (AMD EPYC).", "relaxations with a learned potential, and not DFT (97 atoms): 22 s on one shared H100.", "rev-vdW-DF2 relaxation of a slab, 5 runs (90 to 97 atoms): 40 to 329 s each on 16 vCPUs (AMD EPYC).", "rev-vdW-DF2 single point on a slab, with a search for lower electronic states, 3 runs (90 to 97 atoms): 27 to 255 s each on 16 vCPUs (AMD EPYC).", "r²SCAN+rVV10 single point on a slab, with a search for lower electronic states, 2 runs (90 to 97 atoms): 126 to 170 s each on 16 vCPUs (AMD EPYC).", "optB88-vdW single point on a slab, with a search for lower electronic states, 2 runs (90 to 97 atoms): 44 to 50 s each on 16 vCPUs (AMD EPYC).", "RPBE single point on a slab, with a search for lower electronic states, 2 runs (90 to 97 atoms): 29 to 45 s each on 16 vCPUs (AMD EPYC).", "rev-vdW-DF2 force constants of an adsorbate by finite differences in the DFT code, 2 runs (97 atoms): 275 to 454 s each on 16 vCPUs (AMD EPYC)."]}